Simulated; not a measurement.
{"material": "amorphous SiO₂/largely crystalline HfO₂ with an oxide layer of 50% B and 50% Sr", "family": "dipole layers between amorphous silica and largely crystalline hafnia", "design": {"dopant": "B", "codopant": "Sr", "share": 50}, "added_cations_1e14_per_cm2": {"B": 3.63, "Sr": 3.63}, "method": "Learned potentials made this structure. NEP89 quenched the two films, and PET-MAD relaxed them, and then, with every mass set to 25 u, melted the middle of the stack at 5000 K, held it at 3200 K for 4.5 ps, cooled it to 1400 K in 9 ps and then to 100 K, and relaxed it. r²SCAN at 500 eV (PAW, Γ point, dipole correction) then relaxed it for up to 12 steps, towards 0.12 eV/Å. Atoms tagged 0 stayed where the potentials put them, and those tagged 2 moved as one body. The undoped stacks' and crystalline oxides' values were calculated beforehand in the DFT code, with the same PAW files. A threshold shift is the vacuum step of a blank, which is the same stack with a layer of HfO₂, less this stack's.", "check_against_measurements": "This method missed its check: for six elements, differences between mean shifts were 0.32 V off, where 0.25 was allowed and predicting no change gives 0.44. That supports a large change's direction, and not its size. The other quantities are unchecked. No measured shift was compared for B. Measured with Sr alone, in other stacks: the most negative of five caps of unknown dose (Kirsch et al., Applied Physics Letters, 2008), whose shifts were 0.25 to 0.6 V in size (Sivasubramani et al., VLSI Symposium 2007).", "limits": "There is no silicon channel, gate metal or fixed charge, and the layer was put at the interface by hand. The potentials have no explicit long-range electrostatics. PET-MAD's energies favour large dipoles more than r²SCAN's do, so it probably exaggerates differences between layers. The slab's free faces can set its gap. The melt's height is fixed by an assumed volume for each oxide, which the added thickness mostly repeats.", "note": "This is one small glass. Its step scatters from glass to glass by 0.6 to 1.2 V, depending on the layer, so only the mean of many is a prediction. A state's shares are as the DFT code divides it among the atoms, and another division would give other shares.", "zero_of_the_shifts": "The blank only adds HfO₂ to HfO₂, which should shift nothing, yet its vacuum step lies 0.26 ± 0.05 V from that of the stack with no layer, for an unknown cause. So the zero of these shifts is unsure by about that much, and those from the blank were mostly more negative than the measured ones.", "threshold_shift_of_all_cells_V": {"mean": -0.779, "standard_error": 0.09, "cells": 127, "mean_from_the_stack_with_no_layer": -0.516}, "r2SCAN": {"vacuum_step_hafnia_less_silica_eV": -1.479, "slab_gap_eV": 3.989, "highest_filled_state_shares": {"O": 0.94, "Si": 0.0, "Hf": 0.05, "Sr": 0.0, "B": 0.0}, "lowest_empty_state_shares": {"O": 0.46, "Si": 0.0, "Hf": 0.54, "Sr": 0.0, "B": 0.0}, "threshold_shift_V": -0.14, "largest_force_left_eV_per_angstrom": 0.075, "dopants": {"B": {"effective_coordination_number": 2.97, "oxygen_bond_angstrom": 1.384, "share_of_its_oxygens_on_Si": 0.42, "share_of_its_oxygens_on_Hf": 0.58}, "Sr": {"effective_coordination_number": 5.2, "oxygen_bond_angstrom": 2.566, "share_of_its_oxygens_on_Si": 0.33, "share_of_its_oxygens_on_Hf": 0.86}}, "Si_O_Si_bridges": 41, "oxygens_on_one_Si": 14, "O_O_bonds": 0}, "structure_from_the_learned_potentials": {"cell_angstrom": [10.5, 10.5, 29.0], "elements": "O O O O O O Si Si O Si Si O Si Si O O O Si O O O O O Si O Si O O O O O O Si O O Si Si Si O Si O O O O Si O O O Si O O Si Si Si O Si O O O Si O Si O O O Si O O O Si O O O Hf O Hf O O Hf O O O O O Hf Hf O O O O O O Hf O Hf O O O O Hf O O O O O O Hf Hf Hf Hf O O Hf O O O Hf Hf O O O Hf O O O Hf Hf Hf O Hf O O O Hf Hf O O Hf O O O O O Hf Sr B O B B O Sr O O Sr O B O O Sr O O O", "tags": "010010110101110000001111100001100101110110010101000011100010001111111111211221122212122212112112111122211112121122222122212122222121121112112111111111111111111111", "positions_angstrom": [[6.141, 8.973, 7.451], [9.916, 1.986, 11.906], [9.391, 1.949, 9.211], [10.166, 5.298, 6.405], [0.976, 7.736, 10.025], [6.963, 2.756, 8.563], [8.276, 3.185, 9.295], [1.306, 9.793, 13.431], [1.742, 6.793, 5.633], [4.953, 9.522, 10.603], [8.683, 5.002, 7.011], [8.409, 0.176, 11.303], [8.279, 1.706, 11.742], [3.136, 1.745, 12.654], [5.403, 3.307, 6.606], [3.148, 7.397, 7.81], [1.824, 9.548, 8.134], [3.17, 6.574, 6.405], [3.683, 3.306, 8.583], [4.172, 9.455, 9.2], [6.287, 8.672, 10.469], [0.304, 8.45, 16.527], [8.717, 8.314, 10.498], [2.869, 3.264, 9.981], [4.412, 6.894, 10.485], [0.199, 6.823, 6.155], [8.494, 9.266, 6.727], [4.538, 7.1, 5.677], [6.724, 8.22, 5.156], [3.409, 2.274, 11.16], [2.909, 2.813, 13.815], [7.877, 6.436, 6.79], [0.592, 8.653, 8.721], [1.357, 2.698, 9.835], [10.077, 9.801, 9.204], [8.703, 9.844, 9.974], [0.843, 7.412, 11.608], [3.861, 7.307, 11.961], [7.638, 0.006, 8.965], [7.409, 7.924, 11.338], [2.3, 6.938, 12.172], [3.407, 5.007, 6.657], [8.854, 4.558, 8.584], [10.226, 6.322, 12.074], [5.357, 8.448, 6.094], [4.802, 6.604, 13.074], [4.016, 9.436, 6.436], [5.52, 0.493, 11.098], [8.147, 7.855, 5.945], [7.968, 3.675, 6.326], [6.979, 1.038, 6.618], [7.304, 10.127, 7.439], [9.864, 9.46, 15.737], [4.666, 5.368, 10.06], [5.94, 8.862, 15.065], [4.506, 4.257, 7.572], [0.11, 7.644, 7.557], [5.345, 5.358, 8.486], [7.081, 6.496, 14.598], [3.329, 9.028, 7.884], [9.567, 7.525, 5.177], [6.842, 2.643, 6.954], [7.797, 2.991, 10.853], [7.69, 2.941, 18.215], [1.972, 0.616, 12.72], [7.231, 8.1, 14.404], [3.099, 4.821, 10.32], [2.525, 9.062, 14.187], [5.494, 4.5, 11.136], [10.399, 2.708, 10.488], [0.544, 8.827, 12.395], [9.383, 10.455, 16.967], [10.414, 3.598, 23.842], [1.488, 1.454, 19.652], [1.767, 0.044, 18.122], [10.412, 10.288, 22.317], [5.163, 9.17, 22.03], [6.79, 7.155, 18.778], [5.281, 6.18, 19.56], [5.162, 6.448, 21.831], [5.163, 3.918, 22.021], [6.91, 3.599, 23.84], [1.434, 5.266, 17.992], [8.662, 9.173, 22.024], [3.348, 3.779, 18.316], [6.912, 5.037, 22.311], [10.415, 6.404, 23.782], [10.41, 1.155, 23.794], [5.307, 2.695, 18.375], [1.661, 9.168, 22.025], [10.422, 5.556, 20.257], [3.338, 5.049, 20.112], [1.662, 7.696, 23.414], [4.685, 1.209, 13.179], [6.507, 5.214, 12.701], [8.663, 3.923, 22.028], [0.083, 10.426, 20.172], [10.134, 4.279, 10.925], [7.083, 4.95, 20.203], [3.274, 9.144, 18.56], [5.17, 1.197, 21.833], [8.662, 6.451, 21.828], [3.409, 8.844, 23.844], [5.009, 10.227, 18.299], [3.348, 10.403, 20.247], [3.673, 8.339, 16.728], [8.626, 6.357, 19.487], [1.662, 2.449, 23.419], [0.044, 9.369, 18.422], [5.162, 7.697, 23.417], [3.366, 2.413, 19.892], [5.736, 4.135, 14.222], [10.414, 5.035, 22.311], [3.413, 6.402, 23.786], [1.667, 6.446, 21.828], [10.411, 8.846, 23.841], [3.412, 10.282, 22.316], [4.069, 9.554, 15.281], [6.912, 6.405, 23.785], [6.913, 8.846, 23.843], [8.663, 1.203, 21.833], [8.317, 2.533, 20.092], [1.664, 3.916, 22.024], [10.167, 2.481, 19.799], [3.414, 3.596, 23.841], [3.413, 5.034, 22.311], [8.662, 7.701, 23.413], [5.164, 2.451, 23.415], [3.415, 1.154, 23.786], [4.964, 1.146, 19.71], [1.658, 1.196, 21.836], [3.825, 7.548, 19.626], [3.548, 3.715, 16.243], [6.913, 10.289, 22.318], [4.677, 2.661, 15.075], [7.01, 0.888, 19.987], [1.463, 8.082, 18.994], [8.663, 2.45, 23.42], [8.614, 4.69, 12.85], [9.073, 8.239, 19.144], [6.917, 1.156, 23.793], [1.734, 2.651, 18.048], [3.828, 0.897, 15.76], [1.743, 6.305, 19.721], [4.487, 6.07, 15.572], [5.768, 1.074, 12.296], [7.382, 8.51, 12.854], [9.609, 5.077, 11.968], [0.182, 4.982, 17.344], [7.273, 6.37, 11.292], [1.363, 2.181, 15.794], [0.189, 10.304, 14.558], [6.968, 1.587, 12.759], [8.253, 4.512, 15.671], [9.468, 5.557, 17.823], [6.481, 2.755, 17.612], [6.402, 2.646, 16.267], [8.499, 8.736, 15.211], [7.198, 9.382, 17.855], [0.09, 4.207, 16.247], [4.712, 5.357, 17.896], [4.051, 8.952, 11.85]]}, "structure_after_r2SCAN": {"cell_angstrom": [10.5, 10.5, 29.0], "elements": "O O O O O O Si Si O Si Si O Si Si O O O Si O O O O O Si O Si O O O O O O Si O O Si Si Si O Si O O O O Si O O O Si O O Si Si Si O Si O O O Si O Si O O O Si O O O Si O O O Hf O Hf O O Hf O O O O O Hf Hf O O O O O O Hf O Hf O O O O Hf O O O O O O Hf Hf Hf Hf O O Hf O O O Hf Hf O O O Hf O O O Hf Hf Hf O Hf O O O Hf Hf O O Hf O O O O O Hf Sr B O B B O Sr O O Sr O B O O Sr O O O", "tags": "010010110101110000001111100001100101110110010101000011100010001111111111211221122212122212112112111122211112121122222122212122222121121112112111111111111111111111", "positions_angstrom": [[6.141, 8.973, 7.451], [9.942, 1.96, 11.881], [9.391, 1.949, 9.211], [10.166, 5.298, 6.405], [1.012, 7.72, 9.998], [6.963, 2.756, 8.563], [8.278, 3.188, 9.298], [1.442, 9.742, 13.352], [1.742, 6.793, 5.633], [5.012, 9.489, 10.565], [8.683, 5.002, 7.011], [8.441, 0.139, 11.295], [8.314, 1.674, 11.718], [3.212, 1.687, 12.613], [5.403, 3.307, 6.606], [3.148, 7.397, 7.81], [1.824, 9.548, 8.134], [3.17, 6.574, 6.405], [3.683, 3.306, 8.583], [4.172, 9.455, 9.2], [6.323, 8.609, 10.393], [0.598, 8.302, 16.39], [8.742, 8.265, 10.422], [2.894, 3.253, 9.989], [4.453, 6.875, 10.5], [0.199, 6.823, 6.155], [8.494, 9.266, 6.727], [4.538, 7.1, 5.677], [6.724, 8.22, 5.156], [3.491, 2.279, 11.149], [3.028, 2.688, 13.831], [7.877, 6.436, 6.79], [0.592, 8.653, 8.721], [1.396, 2.648, 9.857], [10.077, 9.801, 9.204], [8.7, 9.813, 9.959], [0.899, 7.376, 11.577], [3.918, 7.298, 11.973], [7.638, 0.006, 8.965], [7.442, 7.845, 11.253], [2.357, 6.914, 12.146], [3.407, 5.007, 6.657], [8.854, 4.558, 8.584], [10.289, 6.282, 12.042], [5.357, 8.448, 6.094], [4.843, 6.623, 13.118], [4.016, 9.436, 6.436], [5.611, 0.459, 11.022], [8.147, 7.855, 5.945], [7.968, 3.675, 6.326], [6.979, 1.038, 6.618], [7.304, 10.127, 7.439], [10.112, 9.298, 15.636], [4.687, 5.348, 10.073], [6.277, 8.858, 15.07], [4.506, 4.257, 7.572], [0.11, 7.644, 7.557], [5.345, 5.358, 8.486], [7.252, 6.416, 14.467], [3.329, 9.028, 7.884], [9.567, 7.525, 5.177], [6.842, 2.643, 6.954], [7.799, 2.966, 10.855], [8.027, 2.734, 18.04], [2.053, 0.559, 12.594], [7.444, 8.013, 14.304], [3.11, 4.813, 10.33], [2.674, 9.016, 14.081], [5.512, 4.496, 11.154], [10.422, 2.676, 10.463], [0.608, 8.788, 12.362], [9.589, 10.235, 16.887], [10.752, 3.389, 23.702], [1.806, 1.251, 19.553], [2.05, -0.112, 17.984], [10.75, 10.079, 22.177], [5.5, 8.961, 21.89], [7.11, 6.926, 18.651], [5.602, 5.965, 19.407], [5.5, 6.239, 21.69], [5.501, 3.709, 21.88], [7.248, 3.39, 23.7], [1.758, 5.192, 17.786], [9.0, 8.964, 21.884], [3.717, 3.525, 18.26], [7.25, 4.828, 22.17], [10.752, 6.195, 23.642], [10.748, 0.946, 23.654], [5.653, 2.443, 18.227], [1.999, 8.959, 21.885], [10.766, 5.349, 20.108], [3.663, 4.833, 19.982], [1.999, 7.487, 23.274], [4.751, 1.095, 13.106], [6.582, 5.187, 12.716], [9.001, 3.714, 21.888], [0.396, 10.231, 20.047], [10.162, 4.249, 10.876], [7.425, 4.712, 20.06], [3.554, 8.952, 18.402], [5.508, 0.988, 21.693], [9.0, 6.242, 21.688], [3.747, 8.635, 23.704], [5.326, 9.97, 18.175], [3.671, 10.167, 20.105], [3.905, 8.16, 16.544], [8.963, 6.148, 19.369], [2.0, 2.24, 23.279], [0.314, 9.182, 18.314], [5.499, 7.488, 23.277], [3.727, 2.161, 19.784], [5.742, 4.064, 14.148], [10.752, 4.826, 22.171], [3.751, 6.192, 23.646], [2.005, 6.236, 21.688], [10.748, 8.636, 23.701], [3.75, 10.073, 22.176], [4.324, 9.367, 15.096], [7.249, 6.196, 23.645], [7.25, 8.637, 23.703], [9.001, 0.994, 21.693], [8.633, 2.348, 19.95], [2.002, 3.707, 21.884], [10.477, 2.294, 19.711], [3.751, 3.387, 23.701], [3.751, 4.825, 22.171], [8.999, 7.492, 23.272], [5.502, 2.242, 23.275], [3.753, 0.945, 23.645], [5.318, 0.892, 19.565], [1.996, 0.987, 21.696], [4.122, 7.315, 19.411], [3.779, 3.425, 16.202], [7.25, 10.079, 22.178], [4.921, 2.455, 14.992], [7.34, 0.689, 19.861], [1.754, 7.915, 18.885], [9.0, 2.241, 23.279], [8.703, 4.633, 12.835], [9.372, 8.029, 19.024], [7.254, 0.947, 23.653], [1.995, 2.562, 18.045], [4.141, 0.66, 15.698], [2.079, 6.122, 19.563], [4.222, 5.785, 15.5], [5.838, 1.009, 12.232], [7.44, 8.461, 12.758], [9.669, 5.037, 11.936], [0.51, 4.868, 17.172], [7.333, 6.291, 11.24], [1.593, 1.977, 15.822], [0.377, 10.257, 14.514], [7.013, 1.535, 12.747], [8.54, 4.452, 15.575], [9.792, 5.415, 17.671], [6.816, 2.554, 17.445], [6.698, 2.501, 16.093], [8.813, 8.522, 15.033], [7.441, 9.086, 17.593], [0.408, 4.096, 16.073], [5.021, 5.131, 17.752], [4.153, 8.938, 11.85]]}, "run_times": ["melt and quench of 2 cells with the learned potential PET-MAD, 64 runs (162 atoms): 2,868 to 6,389 s each on 4 vCPUs (AMD EPYC).", "r²SCAN relaxation, 128 runs (162 atoms): 114 to 1,656 s each on 16 vCPUs (AMD EPYC, Intel Xeon).", "HSE06 single point, 4 runs (162 atoms): 556 to 766 s each on 16 vCPUs (AMD EPYC, Intel Xeon)."]}